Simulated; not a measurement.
{"formula": "Li3Cu4SnO8", "space_group": "C2/m", "property": "Bader charges", "method": {"name": "r²SCAN, with Bader's analysis of the density", "program": "our DFT code", "known_error": "In our tests on over 100 crystals, our DFT code's and VASP's mean charges of an element differed by 0.01 e in the median, and by about 0.3 e at most, in perchlorates, where our DFT code's match a calculation with all the electrons."}, "notes": ["Sites are numbered by element in the order of the structure's list, and are given only where an element's atoms differ by 0.05 e or more.", "A Bader charge is not an oxidation state: in a salt it's usually smaller, and in an alloy it also counts how the atoms share the space.", "Our own script averages the atoms' charges, and gives any maximum of the density on a bond between two like atoms of a non-metal or metalloid to those atoms.", "Electrons between the atoms, as in an electride, count as an atom's unless the density has a maximum there.", "The values leave out spin–orbit coupling.", "The remaining notes are on the crystal's structure and ground state.", "Without a U, r²SCAN can turn an insulating oxide or halide with moments into a metal.", "r²SCAN can give a metal moments that are too large, or that the real one lacks, and can choose the wrong order."], "caution": "The crystal's structure or ground state is in some doubt; see the notes after the results.", "structure": {"cell": {"a": 10.945, "b": 5.725, "c": 5.731, "beta": 120.13}, "sites": [["Li", "2a", 0, 0, 0], ["Li", "4f", 0.25, 0.25, 0.5], ["Cu", "2b", 0, 0.5, 0], ["Cu", "2c", 0, 0, 0.5], ["Cu", "4e", 0.25, 0.25, 0], ["Sn", "2d", 0, 0.5, 0.5], ["O", "4i", 0.2025, 0, 0.7374], ["O", "4i", 0.28, 0, 0.2507], ["O", "8j", 0.0257, 0.2639, 0.2588]], "relaxed_in": "r²SCAN", "starting_structure": "a calculated one from the Materials Project"}, "values": {"mean_charges_e": {"Li": 0.91, "Cu": 1.16, "Sn": 2.51, "O": -1.24}, "charges_of_unlike_sites_e": {"Cu1": 1.13, "Cu2": 1.21, "Cu3": 1.16, "O1": -1.15, "O2": -1.26, "O3": -1.27}, "mean_basin_volumes_Å3": {"Li": 3.1, "Cu": 9.2, "Sn": 9.4, "O": 12.5}}, "ground_state": {"method": "r²SCAN", "program": "our DFT code", "energy_above_hull_meV_per_atom": 53, "magnetic_order": "antiferromagnetic", "kind_of_order_is_decided_in_this_method": false}, "notes_on_the_results": {"notes": ["The remaining notes are on the crystal's structure and ground state.", "The magnetic order is undecided, since the lowest states are too close to rank with confidence.", "In its magnetic order, a distortion shifts atoms by up to 0.01 Å, which is averaged out in the structure that is given."]}, "run_times": {"this_property": ["Our DFT code, r²SCAN single point with Bader charges (32 atoms, 288 k-points, spin-polarised): 6.8 min on 16 vCPUs (Intel Xeon)."]}}